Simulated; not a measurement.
{"formula": "WTe2", "space_group": "R3m", "property": "refractive index and optical absorption", "method": {"name": "r²SCAN with spin–orbit coupling, by independent particles, with the shift that would give HSE06's gap without the coupling, and without excitons, local fields or phonons", "program": "dft", "known_error": "In our tests it missed 15 measured gaps of compounds of Tl, Pb or Bi by 0.4 eV on average, mostly too low, and eight refractive indices were 4% too high."}, "notes": ["Each transition is smeared by 0.1 eV, which limits how well an onset is placed.", "Local fields would lower the index and the absorption most for light polarised perpendicular to its layers. In our tests on four layered semiconductors, that index less the one within the layers was 0.2 to 0.6 too high, so a large birefringence may be half the real one, and a small one many times too small or of the wrong sign.", "The onsets share the error of HSE06's gap. In our tests on 150 semiconductors to which it gave 1 to 4 eV, HSE06 missed the measured gap by 0.3 eV on average, and was up to about 1 eV too narrow in ionic ones.", "The remaining notes are on the crystal's structure and ground state.", "Without spin–orbit coupling, a narrow gap in r²SCAN+rVV10 of a compound of Sb, Te, Hg or Tl can be too wide as well as too narrow.", "With spin–orbit coupling a gap in r²SCAN+rVV10 is usually too narrow, so it needn't be nearer the real one than the gap without."], "caution": "The crystal's structure or ground state is in some doubt; see the notes after the results.", "values": {"refractive_index_at_long_wavelengths": 3.79, "electronic_permittivity": 14.3, "refractive_index_at_589_nm": 4.31, "refractive_index_at_589_nm_by_polarisation": {"across c": 4.57, "along c": 3.79}, "birefringence_at_long_wavelengths": 0.82, "birefringence_at_589_nm": 0.779, "abbe_number": null, "onset_of_direct_absorption_at_1_per_μm_eV": 1.14, "onset_above_band_gap_eV": 0.06, "onset_of_direct_absorption_at_10_per_μm_eV": 1.67, "direct_absorption_at_589_nm_per_μm": 19, "efficiency_of_an_ideal_solar_cell_0.5_μm_thick_by_direct_absorption_percent": 31.0}, "structure": {"cell": {"a": 3.543, "c": 21.452}, "sites": [["W", "3a", 0, 0, 0], ["Te", "3a", 0, 0, 0.2496], ["Te", "3a", 0, 0, 0.4172]], "relaxed_in": "r²SCAN+rVV10", "starting_structure": "a calculated one from the Open Quantum Materials Database"}, "ground_state": {"method": "r²SCAN+rVV10", "program": "dft", "energy_above_hull_meV_per_atom": 35, "magnetic_order": "none"}, "notes_on_the_results": {"notes": ["Every transition is moved up by 0.30 eV, which without the coupling would make the least direct gap 1.46 eV, as in HSE06. The coupling narrows r²SCAN's least direct gap by 0.32 eV, to 0.84 eV, which the shift makes 1.14 eV. It narrows r²SCAN's band gap by 0.29 eV, and the same change turns the 1.38 eV in HSE06 into 1.08 eV.", "Some polarisation reaches 1 per μm at 1.14 eV, and at 1.80 eV all of them do, a spread of 0.66 eV. By axis, it is first reached at 1.14 eV across c and 1.80 eV along c.", "Up to 8 eV, the mean ε₂, smoothed by 0.1 eV, has peaks of 15 at 3.2 eV and 17 at 4.7 eV.", "Light of 589 nm lies above the direct gap, so the index there is the real part of a complex one, which we haven't tested and which can change fast with the wavelength. The mean index doesn't rise from 656 nm to 486, where it is 4.27 and 4.15, so it has no Abbe number.", "Sunlight (AM1.5G) offers 44.5 mA/cm² above the band gap of 1.08 eV, of which a film 500 nm thick on a mirror, with no reflection at its front, absorbs 42.7 by direct transitions. With only the radiative loss of a perfect absorber with that gap, a film's efficiency would be 31.0%.", "Without the coupling, by the same functional and shift, absorption would reach 1 per μm at 1.46 eV, which is 0.08 eV above its band gap of 1.38 eV; the spread between polarisations would be 0.66 eV; at 589 nm the absorption would be 21 per μm and the index 4.42; a film's efficiency would be 30.2%.", "HSE06's own gap with the coupling is 0.96 eV, where this spectrum takes 1.08.", "The remaining notes are on the crystal's structure and ground state.", "The crystal lies 35 meV per atom above another structure of this formula, one from the Materials Project in space group Pmn2_1."]}, "run_times": {"this_property": ["r²SCAN single point, 2 runs (3 atoms): 5 s (196 k-points) and 7 s (578 k-points) on 4 vCPUs (AMD EPYC).", "r²SCAN single point with band energies, 2 runs (3 atoms, 196 k-points): 6 s (bands at 36 k-points) and 7 s (bands at 95 k-points) on 4 vCPUs (AMD EPYC).", "HSE06 single point with band energies (3 atoms, 256 k-points, bands at 4 k-points): 19 s on 16 vCPUs (AMD EPYC).", "r²SCAN+SOC single point with band energies (3 atoms, 196 k-points, with a search for the band edges over many further k-points): 12 s on 4 vCPUs (AMD EPYC).", "r²SCAN+SOC single point with independent-particle optics (3 atoms, 784 k-points, 50,176-point k-mesh for the optics, 86 bands): 6.0 min on 16 vCPUs (AMD EPYC).", "r²SCAN single point with independent-particle optics (3 atoms, 784 k-points, 50,176-point k-mesh for the optics, 43 bands): 72 s on 16 vCPUs (AMD EPYC).", "r²SCAN single point with independent-particle optics (3 atoms, 256 k-points, 43 bands, k·p interpolation between the k-points): 14 s on 4 vCPUs (AMD EPYC).", "Together these used 2.1 vCPU-hours."]}}